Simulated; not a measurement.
{"step": "AlH(CH3)2* → AlH(CH3)* + CH3*", "covered_by": "chd*, 3 in the cell, or 1.9 a nm²", "abbreviations": {"chd": "1,3-cyclohexadiene, C6H8"}, "face": "RuAl(100)", "about": "Part of a network of reactions for the thermal atomic layer deposition of RuAl on itself. The slab was cut from the crystal at rev-vdW-DF2's lattice (a = 2.993 Å), and is 8.8 Å thick, with its lowest 57% of atoms held and Al outermost. In rev-vdW-DF2 it had the lowest surface energy of 8 endings of 5 low-index faces that aren't polar, each in its smallest cell, at chemical potentials midway between those of the film's equilibria with its two neighbouring solids. In rev-vdW-DF2's tests of this slab with Cl, CO and an adatom, a finer k-mesh than the energies' moved an energy of adsorption by up to 0.02 eV (0.9%), a wider cell (where the site was the same) by 0.02 eV (0.9%), and more held layers by 0.02 eV (1.2%), where the percentages are of those energies' mean size.", "method": "Plane-wave PAW DFT in our DFT code. rev-vdW-DF2 made the structures and vibrations, from starts that learned potentials proposed, and r²SCAN+rVV10, optB88-vdW and RPBE are single points on those structures. optB88-vdW is close kin to rev-vdW-DF2, so their agreement shows little. RPBE has no dispersion, so it binds large fragments too weakly, to the slab and to each other. A star marks what is adsorbed. Energies are electronic, with no zero-point energy unless they say so. PET-MAD ran with D3 dispersion. The slab is Al72Ru54, with its lowest 72 atoms held, in a cell of 1.61 nm² by 27.5 Å, with a dipole correction. Its k-mesh is 2×2 shifted for structures and 3×3 for energies, which are extrapolated from a Gaussian smearing of 0.2 eV. Each energy had a search for lower electronic states. rev-vdW-DF2's also tested for a magnet, and the other methods have spin only where it found one. In a bond or a structure the slab's atoms are marked (s) and the layer's (l), and z is from the slab's highest atom under the layer alone. Atoms count as bonded within 1.22 times the sum of their covalent radii plus 0.1 Å, and hollows of different stacking aren't told apart. Wavenumbers are with the slab held still, so by the reduced mass the stretch of a bond to one of its atoms is too low, by up to about half where that atom is much the lighter. The layer is held still too, so the stretch of a heavy atom's bond to one of its light atoms can be several times too low. The layer's copies are spectators, and whatever the equation names is added to them. Every structure has that same count, which stay whole on the slab but are arranged anew, and its energy is taken against the layer alone, as its own search arranged it, which needn't be the lowest way. What is added can squeeze the spectators into the rest of a small cell, which can cost more than on a wide face at this coverage. Only a metal atom that is added, bare or in a complex, may bond to spectators, and not if one of its ligands is their like. Any other bond to one counts as another species, and so as another step. Whether such a layer would form, or last at a process's temperature, isn't tested here. Each reactant and product is at its lowest found, in a cell of its own with the whole layer. But AlH(CH3)2* was sought by landing the free molecule, so a lower form may lie behind a barrier. A path may pass through such a form, and the values still count from the given one.", "the_layer_alone_in_rev-vdW-DF2": {"copies_by_their_bonds": {"C to 1 Al (×4)": 2, "C to 1 Al (×3)": 1}}, "search": "The learned potential PET-MAD began 18 scans and 40 guesses with the bonds half made, tried tops in 80 further arrangements of the spectators, and refined the lowest. DFT tried 3 of its lowest paths, and a lower one may exist. Moves between sites, of the spectators too, are taken to be faster than the step.", "known_errors": ["Against 15 barriers of small molecules on Ru, Rh, Ir and NiAl, derived from measurements (three are those of functionals that match molecular beams, one of them RPBE), the mean absolute error was 0.41 eV (46% of the mean size) in rev-vdW-DF2, 0.50 (55%) in r²SCAN+rVV10, 0.35 (39%) in optB88-vdW and 0.16 (18%) in RPBE. On average rev-vdW-DF2 put the 7 from the gas 0.56 eV (77%) too low, the 5 splittings on the surface 0.29 eV (31%) too low and the 3 recombinations 0.28 eV (22%) too high. In rev-vdW-DF2, 29 differences between them of over 0.2 eV (0.87 on average) were 58% off, and 86% had the right sign. So rev-vdW-DF2 missed our pass mark (0.2 eV and 25%, with differences under 50% off and 85% right in sign). RPBE met it. Trends between faces are barely tested. No measured case had a halogen, a precursor or a large ligand, or was on Mo or a silicide.", "In all 26 whole reactions that were checked against tabulated enthalpies (of metal halides, carbonyls and RuO₄), all four methods put the way from the gaseous precursor to the film too far uphill, by a mean 1.6 to 1.9 eV a molecule (47% to 57% of the mean size). Their spread doesn't show this error, and how it's shared among the steps is unknown.", "That check is of clean faces. Among spectators only two values were checked, water's binding among O on Ru and CO's barrier to burning among O on Rh (with 0.44 of a layer, against the measured 0.5), and the mean absolute error was 0.18 eV (20% of the mean size) in rev-vdW-DF2, 0.33 (37%) in r²SCAN+rVV10, 0.18 (21%) in optB88-vdW and 0.27 (30%) in RPBE. These are too few for a pass.", "A lower arrangement may exist. A fragment that is no step's reactant has seldom had such a start.", "Of 161 random states and tops on covered faces, a search twice as long from another seed found one lower by over 0.1 eV for 29 (18%), by 1.12 eV at most, and only a higher one for 25. It found one for 1 of the 2 that had none.", "In 14 random cases with no spin in the narrower cells, VASP's r²SCAN+rVV10 gave the saddles' heights over their two ends within 0.008 eV of this program's on average (1.0% of their mean size), and 0.04 eV at worst."], "outcome": "The top is a saddle that was converged on DFT's forces, with a negative curvature along its mode. DFT relaxations from its two sides gave the structures before and after it. Those could stop at 0.05 eV/Å, so either may be a shelf and no true minimum.", "top_above_the_reactants_eV": {"covered": {"rev-vdW-DF2": 1.0, "r²SCAN+rVV10": 1.19, "optB88-vdW": 0.96, "RPBE": 0.9, "range": "0.29 eV, 29% of their mean size (0.23 eV without RPBE)"}, "clean": {"rev-vdW-DF2": 0.67, "r²SCAN+rVV10": 0.81, "optB88-vdW": 0.65, "RPBE": 0.69}}, "top_above_the_free_molecule_eV": {"covered": {"rev-vdW-DF2": -1.06, "r²SCAN+rVV10": -1.14, "optB88-vdW": -1.11, "RPBE": -0.12, "range": "1.02 eV, 119% of their mean size (0.08 eV without RPBE)", "signs": "agree"}, "clean": {"rev-vdW-DF2": -1.32, "r²SCAN+rVV10": -1.43, "optB88-vdW": -1.32, "RPBE": -0.59}}, "top_above_the_products_eV": {"covered": {"rev-vdW-DF2": 0.57, "r²SCAN+rVV10": 0.52, "optB88-vdW": 0.59, "RPBE": 0.75, "range": "0.23 eV, 38% of their mean size (0.07 eV without RPBE)"}, "clean": {"rev-vdW-DF2": 0.17, "r²SCAN+rVV10": 0.09, "optB88-vdW": 0.21, "RPBE": 0.34}}, "reaction_energy_eV": {"covered": {"rev-vdW-DF2": 0.43, "r²SCAN+rVV10": 0.67, "optB88-vdW": 0.38, "RPBE": 0.15, "range": "0.52 eV, 128% of their mean size (0.29 eV without RPBE)", "signs": "agree"}, "clean": {"rev-vdW-DF2": 0.5, "r²SCAN+rVV10": 0.72, "optB88-vdW": 0.45, "RPBE": 0.34}}, "rise_of_the_top_from_the_clean_face_eV": {"rev-vdW-DF2": 0.26, "r²SCAN+rVV10": 0.29, "optB88-vdW": 0.21, "RPBE": 0.47, "range": "0.26 eV, 85% of their mean size (0.08 eV without RPBE)", "signs": "agree"}, "entrance": "PET-MAD pressed the molecule through the layer onto the slab and lifted it off in several ways, and DFT relaxed only the highest point of the lowest one or two, with the height of its centre held and springs that keep its bonds from stretching far, which can raise it. A point whose layer then moved by over 0.8 Å is passed over, so the easiest way in may be lower. It lay 5.6 Å from the slab, and at -0.21 eV against the free molecule in rev-vdW-DF2. So no clear barrier over the gas was seen, but the potential may hide one further in. The layer moved by up to 0.3 Å in that relaxation, so a point further in may lie higher.", "rates": {"about": "By transition-state theory, at kT/h over the highest in free energy of the top and the two sides, with no tunnelling, diffusion or count of equivalent paths. Where two fragments meet, a constant is per site, and is to be multiplied by both coverages. The adsorbate's atoms vibrate harmonically on a rigid slab, with imaginary modes and those under 50 cm⁻¹ raised to that, which understates the entropy of what is loosely bound. They leave out the layer's own vibrations and the entropy of its arrangements.", "°C": [200, 300, 400], "forward": {"rev-vdW-DF2_zero_point_change_to_the_top_eV": -0.06, "rev-vdW-DF2_prefactor_over_the_top_at_300_°C_per_s": "9.8e+12", "log10_rate_constant_per_s": {"rev-vdW-DF2": [2.9, 4.7, 6.0], "r²SCAN+rVV10": [0.9, 3.1, 4.6], "optB88-vdW": [3.3, 5.1, 6.3], "RPBE": [4.0, 5.6, 6.8], "range": [3.1, 2.5, 2.2], "range_without_RPBE": [2.4, 2.0, 1.7]}}, "backward": {"rev-vdW-DF2_zero_point_change_to_the_top_eV": -0.02, "rev-vdW-DF2_prefactor_over_the_top_at_300_°C_per_s": "1.2e+12", "log10_rate_constant_per_s": {"rev-vdW-DF2": [6.2, 7.2, 8.0], "r²SCAN+rVV10": [6.7, 7.7, 8.4], "optB88-vdW": [6.1, 7.1, 7.9], "RPBE": [4.3, 5.7, 6.6], "range": [2.4, 2.0, 1.8], "range_without_RPBE": [0.6, 0.6, 0.5]}}, "from_the_gas": {"about": "Of an ideal gas that is trapped at every collision, and then either leaves or takes this step, on 15 sites a nm². It assumes a free way to where the path begins, which may be a ready hole in the layer, so the real chance may be orders of magnitude lower.", "collisions_per_site_and_s_at_10_Pa": [11000.0, 9600.0, 8900.0], "log10_chance_per_collision_if_the_way_in_is_free": {"rev-vdW-DF2": [0.0, 0.0, 0.0], "r²SCAN+rVV10": [0.0, 0.0, 0.0], "optB88-vdW": [0.0, 0.0, 0.0], "RPBE": [-4.8, -4.9, -4.9], "range": [4.8, 4.9, 4.9], "range_without_RPBE": [0.0, 0.0, 0.0]}}}, "in_rev-vdW-DF2": {"apart": {"AlH(CH3)2*": "Al to 4 Al and 1 Ru; C to 1 Al; H to 1 Al", "AlH(CH3)*": "Al to 4 Al and 1 Ru; H to 1 Al", "CH3*": "C to 1 Al"}, "along_the_path": {"before": {"eV_against_the_top_on_the_structures_mesh": -1.0, "parting_Al1–C2_Å": 2.1, "bonded": "Al to 4 Al and 1 Ru; C to 1 Al; H to 1 Al"}, "top": {"eV_against_the_top_on_the_structures_mesh": 0.0, "parting_Al1–C2_Å": 3.7, "bonded": "Al to 4 Al and 1 Ru; C to 2 Al; H to 1 Al"}, "after": {"eV_against_the_top_on_the_structures_mesh": -0.37, "parting_Al1–C2_Å": 4.46, "bonded": "Al to 4 Al and 1 Ru; C to 1 Al; H to 1 Al"}}, "at_the_top": {"bonds_to_the_slab_Å": {"Al1–Ru(s)": [2.46], "Al1–Al(s)": [2.56, 2.78, 2.86, 3.04], "C2–Al(s)": [2.24, 2.36], "H10–Al(s)": [1.78]}, "own_bonds_Å": {"Al1–C6": 1.97, "Al1–H10": 1.76}, "bader_charge_e": -0.52, "bader_charges_e": {"Al1": 1.85, "C2": -0.78, "C6": -0.72}, "work_function_eV": {"the_layer_alone": 3.58, "with_it": 3.64}, "wavenumbers_cm-1": "200i 75 100 114 154 185 217 226 243 317 352 575 576 612 625 631 1142 1167 1204 1283 1372 1383 1392 1396 2861 2915 2921 2992 2994 3001", "to_the_nearest_spectators_Å": ["H4–H(l) 2.40", "H5–H(l) 2.47", "H3–H(l) 2.60"], "structure_Å": "Al1 0.00 0.00 1.38; C2 3.35 -1.51 1.74; H3 4.32 -1.88 2.15; H4 2.57 -2.14 2.19; H5 3.29 -0.51 2.21; C6 -0.08 -0.80 3.18; H7 -0.91 -0.37 3.76; H8 -0.23 -1.90 3.13; H9 0.85 -0.62 3.74; H10 0.02 1.75 1.63; Ru(s) 0.09 -0.27 -1.07; Al(s) 0.04 2.08 -0.12; Al(s) 2.41 -0.41 -0.11; Al(s) -2.23 -0.29 -0.26; Al(s) 0.02 -2.55 -0.29; Al(s) 4.19 -2.30 -0.18; H(l) 3.47 -4.36 2.31; H(l) 5.43 0.17 3.23; H(l) 5.97 -3.87 2.47"}}, "notes": ["Some of the clean face's values are from a cell of another width."], "run_times": ["a search for a fragment's layers with the learned potential PET-MAD (252 atoms): 9,763 s on 16 vCPUs (AMD EPYC).", "anneals by molecular dynamics, and relaxations with a learned potential, and not DFT (168 atoms): 52 s on one shared H100.", "relaxations with a learned potential, and not DFT (168 atoms): 2 s on one shared H100.", "rev-vdW-DF2 relaxation of a slab in our DFT code, 4 runs (168 atoms): 242 to 292 s each on 16 vCPUs (AMD EPYC).", "rev-vdW-DF2 single point on a slab in our DFT code, with a search for lower electronic states, 3 runs (168 to 178 atoms): 46 to 397 s each on 16 vCPUs (AMD EPYC).", "a search for a fragment's poses with the learned potential PET-MAD (136 atoms): 1,390 s on 16 vCPUs (Intel Xeon).", "a search for a step's saddles with the learned potential PET-MAD, 2 runs (136 to 178 atoms): 2,145 to 3,916 s each on 16 vCPUs (AMD EPYC).", "a search for a fragment's poses among spectators with the learned potential PET-MAD (178 atoms): 2,255 s on 16 vCPUs (Intel Xeon).", "rev-vdW-DF2 search for a saddle and its ends in our DFT code, with the learned potential PET-MAD choosing the steps (178 atoms): 1,751 s on 16 vCPUs (Intel Xeon).", "r²SCAN+rVV10 single point on a slab in our DFT code, with a search for lower electronic states, 2 runs (168 to 178 atoms): 254 to 827 s each on 16 vCPUs (AMD EPYC, Intel Xeon).", "optB88-vdW single point on a slab in our DFT code, with a search for lower electronic states, 2 runs (168 to 178 atoms): 152 to 250 s each on 16 vCPUs (AMD EPYC, Intel Xeon).", "RPBE single point on a slab in our DFT code, with a search for lower electronic states, 2 runs (168 to 178 atoms): 110 to 169 s each on 16 vCPUs (AMD EPYC, Intel Xeon).", "rev-vdW-DF2 force constants of an adsorbate by finite differences in our DFT code, 2 runs (178 atoms): 688 to 1,094 s each on 16 vCPUs (AMD EPYC, Intel Xeon)."]}